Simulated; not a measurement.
{"formula": "HfNb4Ir5", "space_group": "P4/mmm", "property": "Mössbauer parameters", "of": {"nucleus": "193Ir"}, "method": {"name": "r²SCAN", "program": "dft", "known_error": "These runs use's own PAW data, which differ from the ground state's."}, "notes": ["Spin–orbit coupling is left out, which can move the gradients at and beside Hf and Ir. In our tests it moved some heavy elements' by next to nothing, and Bi's in Bi₂Se₃ by over half."], "caution": "Some of these results are doubtful; see the notes after them.", "values": {"sites": {"Ir1": {"isomer_shift_mm_per_s": 1.06, "quadrupole_splitting_mm_per_s": 0.67, "Vzz_1e21_V_per_m2": 4.37, "asymmetry": 0, "Vzz_axis": "along c"}, "Ir2": {"isomer_shift_mm_per_s": 1.14, "quadrupole_splitting_mm_per_s": 1.29, "Vzz_1e21_V_per_m2": 8.35, "asymmetry": 0, "Vzz_axis": "along c"}, "Ir3": {"isomer_shift_mm_per_s": 1.07, "quadrupole_splitting_mm_per_s": 0.46, "Vzz_1e21_V_per_m2": 3.01, "asymmetry": 0, "Vzz_axis": "along c"}}, "mean_isomer_shift_mm_per_s": 1.1}, "structure": {"cell": {"a": 2.905, "c": 19.095}, "sites": [["Hf", "1a", 0, 0, 0], ["Nb", "2g", 0, 0, 0.2004], ["Nb", "2g", 0, 0, 0.4001], ["Ir", "1d", 0.5, 0.5, 0.5], ["Ir", "2h", 0.5, 0.5, 0.1006], ["Ir", "2h", 0.5, 0.5, 0.3001]], "relaxed_in": "r²SCAN", "starting_structure": "a calculated one from the Alexandria database"}, "ground_state": {"method": "r²SCAN", "program": "dft", "energy_above_hull_meV_per_atom": 51, "magnetic_order": "none"}, "notes_on_the_results": {"notes": ["The parameters are for atoms at rest. Velocities are for the γ ray of 73 keV. The splitting has the sign of eQVzz, for the ground level's tabulated quadrupole moment Q of +751 mb (Stone, IAEA, INDC(NDS)-0833, 2021). A site's number counts its element's sites in the structure's order.", "At Ir1, a coarser mesh of k-points changes the quadrupole splitting by 0.11 mm/s.", "At Ir2, a coarser mesh of k-points changes the quadrupole splitting by 0.14 mm/s.", "At Ir3, a coarser mesh of k-points changes the quadrupole splitting by 0.10 mm/s.", "By Löwdin's projections in the DFT code, Ir1's d orbitals hold 7.91 electrons, and dxy + dx²−y² − (dxz + dyz)/2 − dz² is −0.03, with z along the axis of Vzz; Ir2's d orbitals hold 7.94 electrons, and dxy + dx²−y² − (dxz + dyz)/2 − dz² is −0.02, with z along the axis of Vzz; Ir3's d orbitals hold 7.91 electrons, and dxy + dx²−y² − (dxz + dyz)/2 − dz² is −0.01, with z along the axis of Vzz. These counts move charge from anions to cations, so they compare only between sites with like neighbours, and to about 0.03 electron. A positive imbalance makes Vzz more positive, but uneven p orbitals, which aren't counted, often outweigh it.", "The isomer shift is against Ir metal, from the density at the nucleus by a straight line that is fitted to the measured shifts of 7 sites. So few sites make the known error itself unsure, and five of them are complex ions, which we calculated in salts of our own choice."]}, "run_times": {"this_property": ["r²SCAN single point with electric field gradients (10 atoms, 2,352 k-points): 2.5 min on 4 vCPUs (Intel Xeon).", "r²SCAN single point with electric field gradients on a coarser k-mesh as a check (10 atoms, 1,156 k-points): 55 s on 4 vCPUs (Intel Xeon).", "r²SCAN single point (10 atoms, 576 k-points): 33 s on 4 vCPUs (AMD EPYC).", "Together these used 16 vCPU-minutes."]}}